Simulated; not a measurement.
{"material": "amorphous Zr₅₂Al₂₄Si₁₉Hf₅ oxynitride with 36% N", "nominal_atomic_percent": {"Al": 9.25, "Hf": 1.93, "N": 22.12, "O": 39.32, "Si": 7.33, "Zr": 20.05}, "how_its_cells_were_made": "The learned potential PET-MAD-S 1.6 cooled 6 melts of about 100 atoms (starting temperature 3600 to 4200 K) at 79 to 93 K/ps, with its pressure corrected to DFT's, to 45% of their starting temperature, and then to 300 K in a few ps. VASP, in r²SCAN+rVV10 without spin, then relaxed each glass's atoms and volume at 0 K. Springs kept the hot anions from pairing. So fast a quench leaves more disorder than a real glass has, and the composition may really crystallise or unmix.", "cell": "Number 1 of 6. One cell's values scatter about the glass's.", "atoms_in_the_cell": {"Al": 9, "Hf": 2, "N": 21, "O": 38, "Si": 7, "Zr": 19}, "structure": {"method": "A learned potential's quench, last relaxed in r²SCAN+rVV10 by our DFT code.", "cubic_cell_side_angstrom": 10.413, "positions_angstrom": {"Al": [[1.19, 3.45, 8.47], [7.46, 1.84, 1.92], [6.18, 2.91, 6.09], [2.06, 10.1, 5.1], [4.79, 8.07, 4.41], [0.49, 1.53, 0.29], [1.94, 5.12, 0.59], [4.69, 9.64, 7.05], [8.26, 3.93, 3.74]], "Hf": [[9.29, 1.87, 6.56], [2.05, 7.34, 6.39]], "N": [[7.44, 2.87, 7.41], [1.74, 7.01, 0.36], [5.45, 4.53, 2.05], [10.09, 7.95, 2.82], [8.26, 0.13, 5.65], [1.64, 1.83, 9.21], [9.42, 2.99, 4.76], [7.48, 7.37, 1.76], [8.09, 0.22, 2.81], [5.03, 7.21, 0.02], [3.19, 0.23, 6.7], [6.88, 7.31, 8.19], [0.9, 1.24, 6.08], [7.83, 9.79, 10.13], [1.67, 3.66, 4.81], [5.1, 5.29, 8.37], [8.7, 5.73, 3.77], [5.79, 1.69, 2.8], [5.44, 9.28, 3.12], [9.46, 8.08, 9.05], [0.66, 4.53, 9.86]], "O": [[0.3, 10.19, 10.39], [4.31, 8.12, 8.01], [2.9, 9.08, 1.59], [10.3, 3.6, 7.25], [7.08, 5.0, 10.13], [1.69, 8.41, 8.29], [3.6, 5.9, 5.9], [3.39, 4.33, 0.13], [6.2, 10.19, 7.83], [0.83, 10.33, 3.67], [4.05, 3.36, 4.02], [6.63, 3.59, 4.41], [4.6, 2.12, 9.25], [5.41, 10.37, 0.58], [5.7, 9.0, 5.72], [6.81, 2.42, 0.31], [9.46, 0.08, 8.05], [3.13, 8.57, 4.98], [8.32, 7.92, 5.41], [0.64, 2.22, 1.88], [5.37, 1.44, 5.62], [2.63, 3.67, 7.45], [2.6, 6.07, 8.1], [8.98, 5.53, 8.86], [0.76, 8.97, 5.86], [3.22, 10.28, 9.36], [3.84, 6.93, 3.17], [9.4, 2.2, 10.08], [1.84, 5.36, 2.32], [7.75, 5.43, 6.06], [0.33, 6.31, 6.9], [9.43, 5.93, 1.06], [3.22, 1.59, 0.99], [4.69, 3.72, 6.48], [8.36, 3.34, 2.11], [6.14, 6.75, 4.27], [1.38, 6.37, 4.61], [2.98, 0.97, 4.05]], "Si": [[5.44, 3.29, 3.22], [7.64, 6.52, 4.88], [3.73, 4.94, 7.33], [9.43, 9.7, 9.56], [3.2, 1.45, 9.8], [5.3, 6.98, 8.72], [8.99, 6.75, 2.39]], "Zr": [[7.28, 4.9, 7.9], [0.72, 2.05, 3.84], [4.01, 0.33, 2.32], [7.85, 9.04, 7.18], [0.08, 4.79, 5.5], [6.41, 0.85, 9.53], [2.95, 5.09, 4.0], [6.51, 0.23, 4.46], [6.97, 9.4, 1.64], [5.23, 3.95, 10.32], [9.06, 4.06, 0.15], [1.44, 0.06, 7.83], [5.49, 6.55, 1.99], [7.92, 7.1, 10.0], [0.51, 6.52, 8.93], [3.12, 8.32, 9.99], [3.25, 2.23, 5.84], [9.62, 9.4, 4.27], [1.7, 7.54, 2.39]]}}, "density": {"method": "The volume that VASP's r²SCAN+rVV10 gave after the learned potential's quench.", "known_error": "It was 4% from the measured density (root mean square) in 45 oxide glasses and dense films.", "g_per_cm3": 5.05}, "thermal_conductivity": {"method": "Calculated by the harmonic theory of Allen and Feldman, in r²SCAN+rVV10 without spin, by our plane-wave PAW DFT code. That relaxed the cell's atoms again at its volume, to 0.003 eV/Å, and found its force constants by perturbation theory, at 500 eV and Γ. They were interpolated to 4×4×4 wavevectors, with the long-ranged forces of the Born charges. A mode's diffusivity sums its couplings to the others by the heat flux, and we gave that sum's delta function a Gaussian's standard deviation of 1.4 meV, which is four spacings of the lower half of the modes. The modes have Bose–Einstein statistics, and the structure is frozen at every temperature. Anharmonicity, the long free paths of sound waves, any electrons' heat and a film's interfaces are left out.", "known_error": "It usually reads low, and it failed its check on films. For about 55 bulk oxide glasses at room temperature, it gave a median 0.8 of the measured value, and 0.65 to 1.1 for eight in ten. About a quarter of those were measured as diffusivities, which we multiplied by our own heat capacities. For 19 oxide and nitride films the median was 0.8 too, but that range was 0.5 to 1.6, and it predicted the changes between one laboratory's films no better than assuming none. In–Zn and In–Ga–Zn oxides read 0.45 to 0.75, and no oxide of Hf or Zr could be checked. Other temperatures are nearly unchecked, and the cold values can be much lower still, as Si₃N₄'s was at 100 K.", "at_300_k_w_per_m_k": 0.951, "along_x_y_and_z_at_300_k_w_per_m_k": [0.965, 0.983, 0.907], "by_temperature_w_per_m_k": {"100 K": 0.424, "150 K": 0.62, "200 K": 0.766, "250 K": 0.873, "300 K": 0.951, "400 K": 1.05, "500 K": 1.11, "600 K": 1.14}}, "dielectric_response": {"method": "Perturbation theory in r²SCAN+rVV10 by our DFT code, on a shifted 2×2×2 mesh, with the ions' part from the harmonic modes at Γ. One soft mode can dominate that part in a cell.", "known_error": "These weren't themselves checked against measurements. In 356 oxide cells both constants were a median 2% above those of a method in VASP, whose static constant erred by about 25% against measured oxides. That one was 1.6 to 1.8 times too high for five of nine films with much La or Zr, and only 0.4 to 0.6 of the four highest measured constants, those of Nb₂O₅, SrTa₂O₆, LaLuO₃ and a bismuth borate.", "electronic_dielectric_constant": 5.01, "static_dielectric_constant": 21.1, "mean_born_charges_e": {"Al": 2.96, "Hf": 5.06, "N": -2.94, "O": -2.41, "Si": 3.57, "Zr": 4.83}}, "run_times": ["r²SCAN+rVV10 relaxation, perturbation theory with a field and Allen–Feldman sums in our DFT code (96 atoms): 678 s on 16 vCPUs (AMD EPYC)."]}